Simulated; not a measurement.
{"formula": "Ni2NbBO6", "space_group": "Pnma", "property": "electric field gradients and quadrupole couplings", "method": {"name": "r²SCAN+U (U = 2.4 eV on Ni)", "program": "our DFT code", "known_error": "In our tests on 74 crystals, none a known magnet or with a U, 83 quadrupole couplings lay typically 10% from the measured ones, but small ones can be far off, and in four salts with nearly degenerate d orbitals Fe's Mössbauer splittings were mostly 1.6 to 3 times too large."}, "notes": ["The gradients are for atoms at rest. Vzz is the tensor's principal value of largest size. A coupling is the size of eQVzz/h, for the isotope's tabulated quadrupole moment Q (Stone, IAEA, INDC(NDS)-0833, 2021). A site's number counts its element's sites in the structure's order.", "The gradient at Ni is less sure than the known error says. In our repeats of gradients over 0.3 × 10²¹ V/m² that passed our other checks, our DFT code's and VASP's sizes differed by over a quarter at 17 of 48 sites of Ni and 12 of 44 of Ir, against 4% of all others.", "The gradients are those of the magnetic state, whose order, uneven filling of the orbitals or slight distortion can give a site a gradient or an asymmetry that the structure's symmetry forbids. Where it makes a site's atoms differ, the largest is given. An NQR line leaves out the hyperfine field of that order, which would split it.", "The remaining notes are on the crystal's structure and ground state.", "In our tests on oxides of divalent Mn or Ni, the gap in r²SCAN with a U was mostly too narrow, by up to 1.8 eV.", "r²SCAN+U can choose the wrong magnetic order, or give one to a crystal that really has none."], "caution": "Some of these results are doubtful; see the notes after them.", "structure": {"cell": {"a": 10.091, "b": 8.633, "c": 4.496}, "sites": [["Ni", "8d", 0.1354, 0.0701, 0.0207], ["Nb", "4c", 0.4195, 0.25, 0.0251], ["B", "4c", 0.2261, 0.25, 0.5909], ["O", "4c", 0.0844, 0.25, 0.7168], ["O", "4c", 0.2271, 0.25, 0.2721], ["O", "8d", 0.0393, 0.5836, 0.7587], ["O", "8d", 0.2081, 0.6158, 0.2404]], "relaxed_in": "r²SCAN+U (U = 2.4 eV on Ni)", "starting_structure": "a measured one from the Crystallography Open Database"}, "values": {"sites": {"Ni": {"Vzz_1e21_V_per_m2": -0.87, "asymmetry": 0.95, "isotope": "61Ni", "quadrupole_coupling_size_MHz": 3.4, "highest_NQR_line_MHz": 1.94}, "Nb": {"Vzz_1e21_V_per_m2": 9.6, "asymmetry": 0.74, "isotope": "93Nb", "quadrupole_coupling_size_MHz": 74.2, "highest_NQR_line_MHz": 11.8}, "B": {"Vzz_1e21_V_per_m2": -0.63, "asymmetry": 0.96, "Vzz_axis": "towards a neighbouring O", "isotope": "11B", "quadrupole_coupling_size_MHz": 0.616, "highest_NQR_line_MHz": 0.352}, "O1": {"Vzz_1e21_V_per_m2": 4.63, "asymmetry": 0.53, "isotope": "17O", "quadrupole_coupling_size_MHz": 2.87, "highest_NQR_line_MHz": 0.819}, "O2": {"Vzz_1e21_V_per_m2": 5.81, "asymmetry": 0.01, "isotope": "17O", "quadrupole_coupling_size_MHz": 3.6, "highest_NQR_line_MHz": 1.08}, "O3": {"Vzz_1e21_V_per_m2": 2.96, "asymmetry": 0.9, "isotope": "17O", "quadrupole_coupling_size_MHz": 1.83, "highest_NQR_line_MHz": 0.493}, "O4": {"Vzz_1e21_V_per_m2": 3.9, "asymmetry": 0.55, "isotope": "17O", "quadrupole_coupling_size_MHz": 2.41, "highest_NQR_line_MHz": 0.688}}}, "ground_state": {"method": "r²SCAN+U", "program": "our DFT code", "energy_above_hull_meV_per_atom": 0, "magnetic_order": "antiferromagnetic"}, "notes_on_the_results": {"notes": ["By Löwdin's projections, B's p orbital along the axis of Vzz holds 0.63 electrons, and the two across it 0.59 each on average. These counts move charge from anions to cations, so they compare only between sites with like neighbours, and to about 0.03 electron. In our tests an imbalance of under 0.2 electron followed the gradient poorly.", "Where the asymmetry is near 1, Vzz's sign and axis say little."]}, "run_times": {"this_property": ["Our DFT code, r²SCAN+U single point with electric field gradients (40 atoms, 108 k-points, spin-polarised): 48 s on 16 vCPUs (AMD EPYC).", "Our DFT code, r²SCAN+U single point (40 atoms, 108 k-points, spin-polarised): 85 s on 16 vCPUs (AMD EPYC).", "Together these used 35 vCPU-minutes."]}}